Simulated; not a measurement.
{"subject": "Diffusion of one Ta adatom on Au(111) under 3% of biaxial tension", "series": ["Adatoms on Au(111) under 3% of biaxial tension, in which the adatom changes", "Ta adatoms on Au(111), under strain, in which the biaxial strain changes"], "substrate": "The cell has Au₆₄ and one adatom, in 11.95 × 11.95 Å at 60°, and is 22.6 Å high. It was cut from the fcc crystal (a = 4.101 Å in r²SCAN+rVV10), with close-packed rows along x, and its lowest 32 atoms are held. The clean slab was relaxed in each semilocal method, also from one random shake, which found nothing lower by over 0.02 eV. No other reconstruction was tried, whatever the real face does.", "method": {"r²SCAN+rVV10": "Plane-wave PAW in the DFT code, with a cutoff of 450 eV (the middle of a smooth one), 3 × 3 k-points centred on Γ, Gaussian smearing of 0.15 eV extrapolated to zero, and a dipole correction. Spin is collinear, with a free moment. Each site and saddle is converged to 0.03 eV/Å on DFT's own forces, and each saddle's DFT curvature along its path is negative or nearly zero, unless a doubt says otherwise. Forces had an SCF tolerance of 1e-6 eV an atom, which is looser than the default. Each energy had the default, and the program's search for lower electronic states.", "PBEsol": "Converged in the same way at its own lattice constant (-0.4%), with a cutoff of 420 eV. Its points began at r²SCAN+rVV10's, and it had no search of its own for other sites or paths.", "RPBE": "Converged in the same way at its own lattice constant (+2.4%), with a cutoff of 420 eV. r²SCAN+rVV10's points didn't give its barriers, so it had a search of its own, from those paths.", "search": "The learned potential PET-MAD-S v1.6.0, corrected to this case's 20 r²SCAN+rVV10 points, proposed the structures. From 6 unlike places it found 1 site and traced 1 path between sites, and 1 exchange with one surface atom, of which DFT followed the lowest if it came within about 0.6 eV of the hops. Every energy here is DFT's, but which sites a saddle joins, and the stability of each point in other directions, rest on that corrected potential.", "left_out": "The energies have no zero-point or thermal part, and no spin–orbit coupling. The cell is neutral, and the surface has no defects but those named."}, "known_errors": ["No measurement on a strained, capped, alloyed or partly covered metal was compared. Against 87 measured barriers on flat faces, mostly of metals, r²SCAN+rVV10's median error is 26% (0.08 eV), more often too high than too low, which misses our mark of 20%. Between cases that share an adatom or a substrate and differ by over 0.1 eV, it has the right order in 169 of 186 pairs, with a mean error of 47% of the mean difference. The measurements have errors too, and those of different laboratories sometimes differ severalfold. On the 67 that all three have, the median errors are 25% in r²SCAN+rVV10, 26% in PBEsol and 19% in RPBE.", "Against 26 measured adsorption energies of metal atoms, nearly all on metals, r²SCAN+rVV10's median error is 26% (0.53 eV; always guessing the measured median gives 15%), and it binds too strongly in 21. That misses our mark of 10%.", "A harder search from other starts, begun on another potential, was made for 24 random cases of this sort. It changed none of 31 barriers by over 0.03 eV, and 2 more had a value in only one of the searches. Rearranged structures are only met by chance, and it met one over 0.1 eV below the usual search's lowest in 1 of those cases. In one its lowest site was 1.6 eV (20%) higher.", "In 15 random cases on flat metals, two more layers with a finer k-mesh and more vacuum changed barriers by a mean of 0.01 eV (2% of their mean size) and at most 0.03 eV, and adsorption energies by a mean of 0.04 eV (1% or less of their mean size) and at most 0.14 eV. In 1 case the larger cell gave no barrier. In one more the two cells' lowest sites were unlike structures, 2.8 eV apart.", "In 11 random cases on flat metals, a wider cell changed barriers by a mean of 0.01 eV (3% of their mean size) and at most 0.07 eV, and adsorption energies by a mean of 0.04 eV (1% of their mean size) and at most 0.11 eV. In one more the two cells' lowest sites were unlike structures, 1.1 eV apart."], "meanings": "An adsorption energy is from the clean slab and the free atom, and is negative where the atom binds. A barrier for hopping is the highest saddle on the lowest route that was found from the adatom's lowest site to a copy of it, less that site's energy. A structure counts as rearranged, and not as a site, if an atom of the slab has left its place, or if the adatom lies over 2 Å below where it would touch the slab from above (by covalent radii). In an exchange the adatom takes a surface atom's place, and that atom becomes the adatom. Its barrier also counts from the lowest site.", "doubts": ["Some of these results are doubtful; see the notes after them."], "energies_eV": {"barrier for exchange with a surface atom": {"r²SCAN+rVV10": 0.015, "PBEsol": 0.09}, "adsorption energy": {"r²SCAN+rVV10": -4.918, "PBEsol": -5.397}, "energy after an exchange, from the adatom's lowest site": {"r²SCAN+rVV10": -2.128}}, "not_found": ["RPBE has no barrier for hopping in the easiest direction, as the starts that were followed sank or reacted on the learned potential. That is no proof that DFT has no site on the surface.", "The barrier for hopping in the easiest direction isn't given in r²SCAN+rVV10 and PBEsol, as r²SCAN+rVV10's lowest route runs below the site from which it starts, by 0.17 eV on the corrected potential, so the atom may be trapped on the way. That route's top lies 0.15 and 0.13 eV above the site.", "The adsorption energy in the rearranged structure isn't given in r²SCAN+rVV10, as a structure that it uses has a whole endless row of the surface slid along, which only so small a cell allows."], "agreement_between_methods": ["The adsorption energy spans 0.479 eV among these 2 methods, or 9% of their mean size.", "They agree on the sign of each energy that more than one of them gives."], "rates_per_second": {"about": "At 25, 100, 250 and 400 °C, for crossing one copy of that saddle from the site that its barrier counts from, by transition-state theory with no tunnelling or recrossing. The prefactors haven't been checked against measurements, and an error of 0.1 eV in a barrier changes a rate 49-fold at 25 °C and 5.6-fold at 400 °C.", "exchange with a surface atom": {"prefactor": "6.2e12, 7.8e12, 1.1e13, 1.4e13 (assumed to be kT/h, so these rates may be tenfold off or more)", "note": "The barrier is under 3 kT from 25 °C in r²SCAN+rVV10, and from 100 °C in PBEsol. The motion is then no longer by separate hops, and the rate is only a scale.", "r²SCAN+rVV10": "3.5e12, 4.9e12, 7.8e12, 1.1e13", "PBEsol": "1.9e11, 4.7e11, 1.5e12, 3.0e12", "fastest_over_slowest": "19, 10, 5.3, 3.6"}}, "routes_in_r²SCAN+rVV10": {"barrier for exchange with a surface atom": "On the corrected potential the Au atom that is pushed out ends 2.8 Å from where the adatom was."}, "sites_and_saddles_in_r²SCAN+rVV10": {"lowest site": {"place": "an fcc hollow (above no atom of the second layer)", "nearest_neighbours_A": "3 Au at 2.49", "height_over_the_clean_slab's_outermost_atom_A": 1.4, "most_displaced_atom_of_the_slab": "Au, by 0.51 Å", "adatom's_Bader_charge_e": 1.39, "adatom's_Hirshfeld_moment_muB": 1.05, "cell's_moment_muB": 1.33, "change_in_the_work_function_eV": -0.34, "atoms_around_the_adatom_A": "Ta 0.00 0.00 0.00; Au 1.89 -1.09 -1.20; Au -1.89 -1.08 -1.21; Au 0.00 2.17 -1.22; Au 0.00 -3.36 -1.36; Au 2.91 1.68 -1.36; Au -2.93 1.69 -1.36; Au 0.00 -1.65 -3.62; Au 1.43 0.83 -3.62; Au -1.44 0.83 -3.61"}, "saddle of the hop, whose barrier isn't given": {"energy_over_the_lowest_site_eV": 0.155, "place": "a bridge", "nearest_neighbours_A": "2 Au at 2.48, 1 Au at 2.68, 1 Au at 2.75", "height_over_the_clean_slab's_outermost_atom_A": 1.47, "most_displaced_atom_of_the_slab": "Au, by 0.53 Å", "adatom's_Bader_charge_e": 1.34, "adatom's_Hirshfeld_moment_muB": 0.95, "cell's_moment_muB": 1.18, "change_in_the_work_function_eV": -0.34, "adatom's_rough_share_of_the_motion_along_the_path": 0.42, "atoms_around_the_adatom_A": "Ta 0.00 0.00 0.00; Au -0.92 1.79 -1.45; Au 1.14 -1.66 -1.45; Au -2.07 -1.21 -1.19; Au 2.13 1.24 -1.20; Au 0.83 0.47 -3.66"}, "saddle of the exchange": {"energy_over_the_lowest_site_eV": 0.015, "nearest_neighbours_A": "1 Au at 2.48, 2 Au at 2.50", "height_over_the_clean_slab's_outermost_atom_A": 1.29, "most_displaced_atom_of_the_slab": "Au, by 0.98 Å, with its neighbours 1 Ta at 2.48 Å", "adatom's_Bader_charge_e": 1.43, "adatom's_Hirshfeld_moment_muB": 1.07, "cell's_moment_muB": 1.34, "change_in_the_work_function_eV": -0.25, "adatom's_rough_share_of_the_motion_along_the_path": 0.16, "atoms_around_the_adatom_A": "Ta 0.00 0.00 0.00; Au -2.02 -1.18 -0.79; Au 0.13 2.19 -1.19; Au 1.97 -0.97 -1.19; Au -2.67 1.61 -1.18; Au 0.08 -3.13 -1.18; Au 3.13 1.81 -1.28; Au 0.17 -1.55 -3.52; Au -1.26 0.92 -3.52; Au 1.63 0.94 -3.50"}, "end of the exchange": {"energy_over_the_lowest_site_eV": -2.128, "nearest_neighbours_A": "1 Au at 2.56, 1 Au at 2.71, 3 Au at 2.76, 1 Au at 2.77, 2 Au at 2.86", "height_over_the_clean_slab's_outermost_atom_A": -0.12, "most_displaced_atom_of_the_slab": "Au, by 2.37 Å, with its neighbours 1 Ta at 2.56 Å", "place": "in the place of the atom that it pushed out", "adatom's_Bader_charge_e": 1.74, "adatom's_Hirshfeld_moment_muB": 0.0, "change_in_the_work_function_eV": -0.16, "atoms_around_the_adatom_A": "Ta 0.00 0.00 0.00; Au -0.03 -1.66 1.96; Au -0.01 1.58 -2.20; Au 1.45 -1.04 -2.10; Au 1.44 2.34 0.23; Au -1.46 -1.05 -2.10; Au -1.45 2.35 0.23; Au 2.85 -0.13 0.20; Au -2.85 -0.14 0.21; Au 1.66 -2.84 0.15; Au -1.69 -2.87 0.14; Au 2.98 1.56 -2.16; Au -3.00 1.55 -2.15"}, "rearranged structure": {"energy_over_the_lowest_site_eV": -1.941, "nearest_neighbours_A": "1 Au at 2.66, 1 Au at 2.73, 2 Au at 2.74, 1 Au at 2.76, 1 Au at 2.78, 1 Au at 2.79, 1 Au at 2.80, 1 Au at 2.82", "height_over_the_clean_slab's_outermost_atom_A": -0.11, "most_displaced_atom_of_the_slab": "Au, by 2.46 Å, with its neighbours 1 Au at 2.70, 1 Au at 2.71, 1 Ta at 2.73, 1 Au at 2.78, 1 Au at 2.79, 1 Au at 2.85, 1 Au at 2.86 Å", "adatom's_Bader_charge_e": 1.75, "adatom's_Hirshfeld_moment_muB": 0.0, "change_in_the_work_function_eV": 0.18, "atoms_around_the_adatom_A": "Ta 0.00 0.00 0.00; Au -1.25 -0.87 -2.18; Au 2.47 1.07 0.50; Au -0.31 -2.66 0.56; Au -2.15 1.57 0.65; Au 0.22 1.77 -2.11; Au 0.31 2.69 0.63; Au 2.19 -1.63 0.58; Au -2.54 -1.12 0.40; Au 1.71 -0.76 -2.11; Au -2.70 1.80 -2.14; Au 0.20 -3.50 -2.10"}}, "clean_surface": {"work_function_eV": {"r²SCAN+rVV10": 5.1, "PBEsol": 5.15, "RPBE": 4.85}, "top_layer's_d_band_centre_from_the_Fermi_level_eV": {"r²SCAN+rVV10": {"Au": -3.59}}}, "free_atom": {"moment_muB": {"r²SCAN+rVV10": 3.0, "PBEsol": 3.0, "RPBE": 3.0}}, "notes_on_the_results": {"doubts": ["r²SCAN+rVV10 converged on a lower minimum than the one given, which the search's last paths don't include, so it may have missed a lower site.", "The search met a structure in which the atom has gone beneath the surface, or displaced or reacted with its atoms, and which is 1.94 eV lower in r²SCAN+rVV10. So any barriers are those of a metastable adatom, and the barrier to that structure, which wasn't calculated, may be lower.", "At the rearranged structure an atom far from the adatom has moved by 1.3 Å, so its energy probably depends on the cell's size."]}, "run_times": ["r²SCAN+rVV10 relaxation of a bulk metal in the DFT code (1 atoms): 8 s on 8 vCPUs (AMD EPYC).", "r²SCAN+rVV10 relaxation of a clean slab (64 atoms): 360 s on 16 vCPUs (AMD EPYC).", "search for sites and paths on the learned potential PET-MAD-S v1.6.0 (65 atoms): 210 s on 8 vCPUs (Intel Xeon).", "r²SCAN+rVV10 single points that steer the search in the DFT code, 4 runs (65 atoms): 12 to 20 s each on one H100.", "search for sites and paths on the learned potential PET-MAD-S v1.6.0, corrected to the DFT points so far, 7 runs (65 atoms): 83 to 295 s each on 8 vCPUs (AMD EPYC, Intel Xeon).", "r²SCAN+rVV10 points that settle a minimum, and its search for lower states, in the DFT code, 4 runs (65 atoms): 36 to 45 s each on one H100.", "r²SCAN+rVV10 points that settle a saddle, and its search for lower states, in the DFT code, 2 runs (65 atoms): 45 to 47 s each on one H100.", "r²SCAN+rVV10 single point of a clean slab, with the search for lower states, in the DFT code (64 atoms): 600 s on 16 vCPUs (Intel Xeon 6975P-C).", "r²SCAN+rVV10 states of a free atom in the DFT code (1 atoms): 49 s on 8 vCPUs (AMD EPYC).", "PBEsol relaxation of a bulk metal in the DFT code (1 atoms): 7 s on 8 vCPUs (AMD EPYC).", "PBEsol relaxation of a clean slab, 2 runs (64 atoms): 19 to 255 s each on 16 vCPUs (AMD EPYC).", "PBEsol single point of a clean slab, with the search for lower states, in the DFT code (64 atoms): 622 s on 16 vCPUs (Intel Xeon).", "PBEsol states of a free atom in the DFT code (1 atoms): 16 s on 8 vCPUs (AMD EPYC).", "PBEsol points that settle a minimum, and its search for lower states, in the DFT code (65 atoms): 34 s on one H100.", "PBEsol points that settle a saddle, and its search for lower states, in the DFT code, 2 runs (65 atoms): 42 to 52 s each on one H100.", "RPBE relaxation of a bulk metal in the DFT code (1 atoms): 7 s on 8 vCPUs (AMD EPYC).", "RPBE relaxation of a clean slab, 2 runs (64 atoms): 25 to 444 s each on 16 vCPUs (AMD EPYC, Intel Xeon).", "RPBE single point of a clean slab, with the search for lower states, in the DFT code (64 atoms): 649 s on 16 vCPUs (Intel Xeon).", "RPBE states of a free atom in the DFT code (1 atoms): 17 s on 8 vCPUs (AMD EPYC).", "RPBE points that settle a minimum, and its search for lower states, in the DFT code, 2 runs (65 atoms): 66 to 73 s each on one H100.", "RPBE points that settle a saddle, and its search for lower states, in the DFT code, 2 runs (65 atoms): 42 to 165 s each on one H100.", "RPBE single points that steer the search in the DFT code (65 atoms): 12 s on one H100."]}